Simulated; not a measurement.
{"formula": "Ca(OH)Cl", "space_group": "P6_3mc", "property": "effective masses", "method": {"name": "r²SCAN without spin–orbit coupling or phonons, as the bare bands' conductivity masses, averaged over each edge's carriers at 300 K", "program": "The DFT code and BoltzTraP2 26.3.1", "known_error": "We have no test on bands as narrow as its holes', whose masses depend strongly on the functional, and whose real carriers often hop as small polarons, while in our tests the electrons' masses of 12 semiconductors were 8% off HSE06's."}, "notes": ["A carrier's mass is the harmonic mean over directions.", "The distance to the next band is the least at one k-point, among the states within 0.1 eV of the edge.", "The remaining notes are on the crystal's structure and ground state.", "The gap in r²SCAN is typically 20 to 30% too narrow, by our tests."], "values": {"electron_mass_mₑ": 0.43, "electron_masses_by_direction_mₑ": {"in the ab plane": 0.43, "along c": 0.43}, "electron_density_of_states_mass_mₑ": 0.43, "effective_density_of_conduction_states_at_300_K_per_cm3": 7e+18, "conduction_bottom_at": "Γ", "distance_to_the_next_conduction_band_eV": 0.7, "hole_mass_mₑ": 3.1, "hole_masses_by_direction_mₑ": {"in the ab plane": 3.1, "along c": 3.1}, "hole_density_of_states_mass_mₑ": 5.2, "effective_density_of_valence_states_at_300_K_per_cm3": 3e+20, "valence_top_at": "Γ", "distance_to_the_next_valence_band_eV": 0.0}, "structure": {"cell": {"a": 3.866, "c": 9.81}, "sites": [["Ca", "2b", "1/3", "2/3", 0], ["O", "2a", 0, 0, 0.0667], ["H", "2a", 0, 0, 0.1652], ["Cl", "2b", "1/3", "2/3", 0.3164]], "relaxed_in": "r²SCAN", "starting_structure": "a calculated one from the Materials Project"}, "ground_state": {"method": "r²SCAN", "program": "dft", "energy_above_hull_meV_per_atom": 0, "magnetic_order": "none"}, "notes_on_the_results": {"notes": ["Two bands meet at the valence top."]}, "run_times": {"this_property": ["r²SCAN single point with band energies, 3 runs (8 atoms, 108 k-points): from 9 s (bands at 48 k-points) to 15 s (bands at 111 k-points) on 4 vCPUs (AMD EPYC), summing to 36 s.", "r²SCAN single point with band energies, 2 runs (8 atoms, 108 k-points, bands at 320 k-points): 7 to 8 s each on 16 vCPUs (AMD EPYC).", "BoltzTraP2, band interpolation and Boltzmann transport (8 atoms, 5 bands, 220 irreducible k-points): 7 s on 4 vCPUs (Intel Xeon).", "Together these used 6.9 vCPU-minutes."]}}